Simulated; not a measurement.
{"formula": "Ag2MnAsS4", "space_group": "I-4", "property": "band gap", "method": {"name": "HSE06, without phonons or spin–orbit coupling", "program": "dft", "known_error": "In our tests on eight chalcogenides of divalent manganese, HSE06 missed the measured gap by 0.3 eV on average, and was about 1 eV too narrow in the one oxide."}, "notes": ["The least direct gap is taken within one spin.", "HSE06's band edges were sought on its k-mesh, at points where the ground state's bands lie at or near their edges, and where its own levels pointed to a narrower gap. So a place that symmetry doesn't fix is usually taken from those bands, and is only rough.", "HSE06 can hold up moments and open a false gap in a compound that is really a metal, as many with one d electron or a mixed valence are.", "Coordinates of k are in the reciprocal axes of the conventional cell.", "The remaining notes are on the crystal's structure and ground state.", "r²SCAN can give a metal moments that are too large, or that the real one lacks, and can choose the wrong order."], "caution": "The crystal's structure or ground state is in some doubt; see the notes after the results.", "structure": {"cell": {"a": 5.769, "c": 10.862}, "sites": [["Ag", "2a", 0, 0, 0], ["Ag", "2c", 0, 0.5, 0.25], ["Mn", "2b", 0, 0, 0.5], ["As", "2d", 0, 0.5, 0.75], ["S", "8g", 0.2209, 0.2527, 0.625]], "relaxed_in": "r²SCAN", "starting_structure": "a calculated one from the Alexandria database"}, "values": {"band_gap_eV": 0.23, "gap_type": "between opposite spins", "valence_top_at": "near k = (0.36, 0.07, 0)", "conduction_bottom_at": "Γ", "least_direct_gap_eV": 0.69, "least_direct_gap_at": "Γ"}, "ground_state": {"method": "r²SCAN", "program": "dft", "energy_above_hull_meV_per_atom": 89, "band_gap_eV": 0.0, "magnetic_order": "ferromagnetic"}, "notes_on_the_results": {"notes": ["The valence top is in the minority spin, and the conduction bottom in the other.", "The remaining notes are on the crystal's structure and ground state.", "The Mn ions lie on a symmetry axis and, by a rough count from the net moment, may have their d level partly filled, and no run started from a Jahn–Teller distortion that alternates from ion to ion. So r²SCAN could have missed a gap that needs such a distortion, or an order of the orbitals or charges.", "The ground state's bands, in r²SCAN, touch or overlap only slightly, and that functional can close a real gap."]}, "run_times": {"this_property": ["HSE06 single point with band energies, 3 runs (8 atoms, 75 k-points, spin-polarised): from 40 s (bands at 3 k-points) to 43 s (bands at 5 k-points) on 16 vCPUs (AMD EPYC), summing to 2.1 min.", "PBEsol+U single point, 2 runs (8 atoms, 16 k-points, spin-polarised): 6 to 8 s each on 4 vCPUs (AMD EPYC).", "PBEsol+U search for the lowest filling of the orbitals (8 atoms, 16 k-points, spin-polarised, light settings): 4 s on 4 vCPUs (AMD EPYC).", "Together these used 34 vCPU-minutes."]}}